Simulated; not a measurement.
{"formula": "Y4InSnN2", "space_group": "P-6m2", "property": "orbital make-up of the electronic states", "method": {"name": "r²SCAN, with Löwdin's projections of the states", "program": "our DFT code", "known_error": "In our tests on 61 crystals, our DFT code and VASP agreed within 0.05 eV on a centre and 1 point on a share nine times in ten, but another choice of orbitals often changes a share by 10 to 60% of itself, and typically moves a centre by 0.1 eV, or by 0.3 for an early metal's d and 0.7 for a metal's p."}, "notes": ["Our DFT code projects the states on free atoms' orbitals, made orthogonal by Löwdin's method, and our own script averages over energy, so counts and shares are approximate.", "A shell's centre is the mean energy of the middle 80% of its filled states, over all its element's atoms, and its marks are the means around their 10% and 90% points. Its count includes its share of the bonds, so a formally empty shell has one too.", "What a shell has below the lowest energy that is counted, as in the 2s bands of N, O and F, is left out, so its count can be short.", "Energies are from the Fermi level, and states are counted down to −12 eV, or −17 for In 5s and Sn 5s. A shell may have gaps between its marks, so its centre is a mean and needn't be a level. Weight in a distant band can pull a mark far out, and the centre too.", "Densities of states are of both spins, and are converged to about 5%, except beside narrow peaks and in dips. Those at the Fermi level are averaged over about 0.1 eV, so beside a steep edge they take in its tail.", "The rest of the states lies in shells that aren't named, such as most elements' outer s, or in no orbital, as between the atoms. Most metals' empty p shells aren't projected on, so their neighbours' counts and shares take in part of that weight.", "The d shell of Y is wide enough to take in part of the neighbours' states, so its weight in the filled states and at the Fermi level can be too high.", "These states are calculated without spin–orbit coupling, which would split In 5p and Sn 5p."], "structure": {"cell": {"a": 3.539, "c": 15.494}, "sites": [["Y", "2g", 0, 0, 0.3379], ["Y", "2h", "1/3", "2/3", 0.1672], ["In", "1a", 0, 0, 0], ["Sn", "1d", "1/3", "2/3", 0.5], ["N", "2i", "2/3", "1/3", 0.2535]], "relaxed_in": "r²SCAN", "starting_structure": "a calculated one from the Open Quantum Materials Database"}, "values": {"filled_shells": {"Y 4d": {"electrons_per_atom": 1.8, "centre_eV": -2.41, "lower_mark_eV": -4.9, "upper_mark_eV": -0.3}, "In 5s": {"electrons_per_atom": 1.2, "centre_eV": -4.94, "lower_mark_eV": -7.0, "upper_mark_eV": -2.5}, "In 5p": {"electrons_per_atom": 2.2, "centre_eV": -1.6, "lower_mark_eV": -5.3, "upper_mark_eV": -0.4}, "Sn 5s": {"electrons_per_atom": 1.5, "centre_eV": -7.23, "lower_mark_eV": -9.0, "upper_mark_eV": -4.0}, "Sn 5p": {"electrons_per_atom": 2.8, "centre_eV": -2.24, "lower_mark_eV": -5.3, "upper_mark_eV": -0.9}, "N 2p": {"electrons_per_atom": 4.1, "centre_eV": -3.69, "lower_mark_eV": -4.4, "upper_mark_eV": -3.1}}, "states_at_the_fermi_level_per_eV_per_atom": 0.43, "mean_states_per_eV_per_atom_in_ranges_from_the_fermi_level": {"−1.5 to 0 eV": 0.44, "−0.3 to 0 eV": 0.46, "0 to 0.3 eV": 0.37, "0 to 1.5 eV": 0.38}, "shares_at_the_fermi_level_percent": {"Y 4d": 77, "In 5p": 11, "Sn 5p": 6, "N 2p": 2, "In 5s": 1, "the rest": 3}, "states_at_the_fermi_level_per_eV_per_atom_of_its_element": {"Y 4d": 0.66, "In 5s": 0.036, "In 5p": 0.37, "Sn 5s": 0.015, "Sn 5p": 0.19, "N 2p": 0.034}}, "ground_state": {"method": "r²SCAN", "program": "our DFT code", "energy_above_hull_meV_per_atom": 118, "magnetic_order": "none"}, "notes_on_the_results": {"notes": ["Within 1.5 eV of the Fermi level the density of states, per eV and atom and averaged over about 0.1 eV, is highest (0.62) at −0.50 eV. Within 1.5 eV of the Fermi level it is lowest (0.23) at −1.10 eV."]}, "run_times": {"this_property": ["Our DFT code, r²SCAN single point with density of states (8 atoms, 432 k-points, 2,205-point k-mesh for the density of states): 17 s on 16 vCPUs (AMD EPYC)."]}}